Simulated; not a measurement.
{"formula": "TlBiS2", "space_group": "R-3m", "property": "relaxed structure and ground state", "method": {"name": "AM05", "program": "VASP 6.6.1", "in_general": "The crystal is relaxed with density functional theory in VASP, a plane-wave PAW code, using AM05, a GGA functional, with spin. DFT starts from a learned potential's guess (PET-MAD or PET-OMat) where that lies near the starting structure, and from the starting structure too where the guess goes far. A few collinear magnetic orders are tried wherever a moment survives, and the relaxation keeps the starting symmetry unless such an order lowers it. All this is at 0 K, for perfectly ordered crystals, without zero-point energy, spin–orbit coupling, a Hubbard U or long-range dispersion forces. VASP gives the energies, forces and stresses, and our own optimiser moves the atoms and the cell, with the stress corrected for the finite cutoff.", "caveats": ["Spin–orbit coupling, which is left out, may narrow or close this gap. In our tests on 266 insulators with bismuth, pooled over methods from PBE and r²SCAN to hybrids and G₀W₀, it took 0.45 eV off the gap in the median, and up to 1.7."]}, "values": {"volume_Å3_per_atom": 26.63, "density_g_per_cm3": 7.44, "band_gap_eV": 0.35, "least_direct_gap_eV": 0.35, "magnetic_order": "none"}, "structure": {"cell": {"a": 4.098, "c": 21.975}, "sites": [["Tl", "3a", 0, 0, 0], ["Bi", "3b", 0, 0, 0.5], ["S", "6c", 0, 0, 0.2376]], "relaxed_in": "AM05", "starting_structure": "a measured one from the Crystallography Open Database", "before_relaxation": {"space_group": "R-3m", "cell": {"a": 4.104, "c": 21.872}, "sites": [["Tl", "3a", 0, 0, 0], ["Bi", "3b", 0, 0, 0.5], ["S", "6c", 0, 0, 0.2376]]}}, "measured": ["Measured at 295 K: a = 4.104 Å and c = 21.872 Å (Teske and Bensch, Acta Crystallographica E, 2006; COD 2209681). The relaxed volume is 0.2% larger. In the measured cell, the relaxed fractional coordinates put every atom within 0.01 Å of its measured place."], "notes_on_the_results": {"notes": ["Relaxed TlBiS₂: space group R-3m, 4 atoms in the primitive cell, 26.63 Å³ per atom, 7.44 g/cm³", "Neighbours: Tl has 6 S at 3.17 Å [TlS₆ octahedron, angles 81 to 99°]. Bi has 6 S at 2.83 Å [BiS₆ octahedron]. S has 3 Bi at 2.83 Å and 3 Tl at 3.17 Å.", "Elemental S couldn't be calculated in AM05, so there is no formation energy.", "Magnetism: no moments survive from a start with parallel spins.", "Band gap (AM05): 0.35 eV, direct, at Γ. Spin–orbit coupling, which is left out, may narrow or close this gap. In our tests on 266 insulators with bismuth, pooled over methods from PBE and r²SCAN to hybrids and G₀W₀, it took 0.45 eV off the gap in the median, and up to 1.7."]}, "run_times": {"this_calculation": ["VASP, AM05 single point (4 atoms, 49 k-points, spin-polarised, light settings): 19 s on 16 vCPUs (Intel Xeon).", "The learned potential PET-OMat, finite-difference Hessian to precondition DFT's relaxation, 2 runs (4 atoms): 9 to 11 s each on 4 vCPUs.", "VASP, AM05 relaxation, 2 runs (4 atoms): 69 s (108 k-points, 4 steps) and 87 s (242 k-points, 3 steps) on 16 vCPUs (AMD EPYC).", "VASP, AM05 single point with band energies (4 atoms, 242 k-points, bands at 167 k-points): 54 s on 16 vCPUs (AMD EPYC).", "Together these used 62 vCPU-minutes."]}}